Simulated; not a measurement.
{"formula": "K2PtTeS", "space_group": "Imm2", "property": "Bader charges", "method": {"name": "r²SCAN+rVV10, with Bader's analysis of the density", "program": "our DFT code", "known_error": "In our tests on over 100 crystals, our DFT code's and VASP's mean charges of an element differed by 0.01 e in the median, and by about 0.3 e at most, in perchlorates, where our DFT code's match a calculation with all the electrons."}, "notes": ["A Bader charge is not an oxidation state: in a salt it's usually smaller, and in an alloy it also counts how the atoms share the space.", "Our own script averages the atoms' charges, and gives any maximum of the density on a bond between two like atoms of a non-metal or metalloid to those atoms.", "The values leave out spin–orbit coupling.", "The remaining notes are on the crystal's structure and ground state.", "The gap in r²SCAN+rVV10 is typically 20 to 30% too narrow, by our tests.", "With spin–orbit coupling a gap in r²SCAN+rVV10 is usually too narrow, so it needn't be nearer the real one than the gap without."], "values": {"mean_charges_e": {"K": 0.79, "Pt": -0.25, "Te": -0.47, "S": -0.86}, "mean_basin_volumes_Å3": {"K": 21.5, "Pt": 26.8, "Te": 39.2, "S": 29.8}}, "structure": {"cell": {"a": 3.77, "b": 9.847, "c": 7.469}, "sites": [["K", "4d", 0, 0.1945, 0], ["Pt", "2a", 0, 0, 0.4496], ["Te", "2b", 0, 0.5, 0.1914], ["S", "2b", 0, 0.5, 0.748]], "relaxed_in": "r²SCAN+rVV10", "starting_structure": "a calculated one from the Open Quantum Materials Database"}, "ground_state": {"method": "r²SCAN+rVV10", "program": "our DFT code", "energy_above_hull_meV_per_atom": 43, "magnetic_order": "none"}, "run_times": {"this_property": ["Our DFT code, r²SCAN+rVV10 single point with Bader charges (5 atoms, 288 k-points): 35 s on 4 vCPUs (Intel Xeon)."]}}